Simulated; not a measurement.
{"formula": "Ta3W2Ru", "space_group": "P4/mmm", "property": "electric field gradients and quadrupole couplings", "method": {"name": "r²SCAN", "program": "dft", "known_error": "In our tests on 74 crystals, 83 quadrupole couplings of various elements lay typically 10% from the measured ones, and within 25% four times in five, though small ones can be far off."}, "notes": ["The gradients are for atoms at rest. Vzz is the tensor's principal value of largest size. A coupling is the size of eQVzz/h, for the isotope's tabulated quadrupole moment Q (Stone, IAEA, INDC(NDS)-0833, 2021). A site's number counts its element's sites in the structure's order.", "Spin–orbit coupling is left out, which can move the gradients at and beside Ta and W. In our tests it moved some heavy elements' by next to nothing, and Bi's in Bi₂Se₃ by over half.", "We haven't compared a gradient at W with measurement, so the known error doesn't cover it."], "caution": "Some of these results are doubtful; see the notes after them.", "values": {"sites": {"Ta1": {"Vzz_1e21_V_per_m2": null}, "Ta2": {"Vzz_1e21_V_per_m2": null}, "W": {"Vzz_1e21_V_per_m2": 9.35, "asymmetry": 0.0}, "Ru": {"Vzz_1e21_V_per_m2": -5.85, "asymmetry": 0.0, "Vzz_axis": "along c", "isotope": "101Ru", "quadrupole_coupling_size_MHz": 65.1, "highest_NQR_line_MHz": 19.5}}}, "structure": {"cell": {"a": 3.2, "c": 9.646}, "sites": [["Ta", "1a", 0, 0, 0], ["Ta", "2g", 0, 0, 0.3343], ["W", "2h", 0.5, 0.5, 0.1693], ["Ru", "1d", 0.5, 0.5, 0.5]], "relaxed_in": "r²SCAN", "starting_structure": "a calculated one from the Open Quantum Materials Database"}, "ground_state": {"method": "r²SCAN", "program": "dft", "energy_above_hull_meV_per_atom": 11, "magnetic_order": "none"}, "notes_on_the_results": {"notes": ["In 10²¹ V/m², Vzz comes out as −0.12 (asymmetry 0.00) at Ta1 and −0.05 (asymmetry 0.00) at Ta2. That isn't given as a value, since it changes much with the k-points.", "By Löwdin's projections, Ru's d orbitals hold 7.33 electrons, and dxy + dx²−y² − (dxz + dyz)/2 − dz² is +0.04, with z along the axis of Vzz. These counts move charge from anions to cations, so they compare only between sites with like neighbours, and to about 0.03 electron. A positive imbalance makes Vzz more positive, but uneven p orbitals, which aren't counted, often outweigh it.", "At W, a coarser mesh of k-points may change the gradient by up to a quarter, or by 0.04 × 10²¹ V/m² where it is small."]}, "run_times": {"this_property": ["r²SCAN single point with electric field gradients (6 atoms, 3,888 k-points): 11 s on 16 vCPUs (AMD EPYC).", "r²SCAN single point with electric field gradients (6 atoms, 1,960 k-points): 17 s on 4 vCPUs (AMD EPYC).", "r²SCAN single point (6 atoms, 864 k-points): 13 s on 4 vCPUs (AMD EPYC).", "Together these used 4.9 vCPU-minutes."]}}